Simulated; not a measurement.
{"formula": "SrPt4Sn12", "space_group": "Im-3", "property": "optical response and colour of a metal", "method": {"name": "r²SCAN", "program": "dft", "known_error": "In our tests on 21 metals, its reflectance near 633 nm missed the measured one by 4 percentage points in the median, but by 19 to 28 in copper, TiN and AuAl₂, and in an earlier test by 38 in VN."}, "notes": ["The spectrum is that of independent particles, without local fields or spin–orbit coupling. The free electrons' damping isn't calculated, but taken as 0.1 eV. The transitions between bands are smeared by 0.1 eV, and their lifetimes, which would smooth peaks and dips, are left out.", "A reflectance is a flat surface's at normal incidence, and the colour is that of its mirror reflection in daylight. They and ε are means over polarisations. The film is free-standing and has that mean ε, and the sunlight is AM1.5G. The sphere is far smaller than the wavelength, and a value for a range is a mean over photon energy. The dip is the lowest clear local minimum from 390 to 750 nm, and its place is only rough.", "The lowest plasmon is taken as the first energy at which ε₁ rises through zero with an ε₂ under 2, or under 5 if that zero is sharp. The strongest peak of energy loss can lie far higher. Over 8 eV ε₁ often grazes zero, so the plasmon can be many eV wide, and another zero could have counted. Its energy hasn't been tested against measurement.", "The remaining notes are on the crystal's structure and ground state.", "r²SCAN puts grey tin, the reference for Sn, about 0.1 eV per atom too far below white tin, the metal (against the real difference in Mehl et al., arXiv:2010.07168). So a metal's formation energy can be about 0.1 eV too high for each Sn atom, as our fit to measured intermetallics also finds, with a wide scatter. That changes its energy above the hull only where elemental Sn is a competing phase."], "structure": {"cell": {"a": 9.484}, "sites": [["Sr", "2a", 0, 0, 0], ["Pt", "8c", 0.25, 0.25, 0.25], ["Sn", "24g", 0, 0.1586, 0.3451]], "relaxed_in": "r²SCAN", "starting_structure": "a calculated one from the Alexandria database"}, "values": {"unscreened_plasma_energy_of_free_electrons_eV": 3.19, "lowest_plasmon_eV": 14.22, "interband_onset_eV": null, "reflectance_percent": {"450 nm": 59, "550 nm": 57, "633 nm": 48, "650 nm": 49}, "permittivity_at_633_nm": {"ε1": 1.9, "ε2": 16}, "dip_in_reflectance": {"wavelength_nm": 630, "reflectance_percent": 48}, "interband_ε2": {"0.5 eV": 154, "0.75 eV": 84, "1 eV": 51, "1.25 eV": 28, "1.5 eV": 17, "2 eV": 18, "3 eV": 15, "5 eV": 6.2}, "colour_CIELAB": {"L*": 79, "a*": -3, "b*": -3, "C*": 5}, "sunlight_absorbed_by_an_opaque_piece_percent": 35, "daylight_through_a_10_nm_film_percent": 21, "absorption_of_a_small_sphere_in_water_um2_per_um3": {"400 to 700 nm": 14, "700 to 1350 nm": 5.3}, "mean_interband_ε2_from_800_to_2500_nm": 58}, "ground_state": {"method": "r²SCAN", "program": "dft", "energy_above_hull_meV_per_atom": 3, "magnetic_order": "none"}, "notes_on_the_results": {"notes": ["The mean ε₁ first rises through zero at 0.28 eV, but with an ε₂ of 215 that is too damped to count as a plasmon. The lowest zero that is sharp, or has little loss, is the plasmon at 14.22 eV.", "Up to 8 eV, the mean ε₂ of the transitions between bands has a local peak of 22 at 2.2 eV. It is already over 1 at 0.3 eV, the lowest energy that is looked at, so no onset is given. A clear window, in which it stays under 1 just above the plasmon, is looked for only where the plasmon lies under 5 eV.", "Between 0.5 and 5 eV, a small sphere of it in water absorbs with its most prominent peak at 1.84 eV, where its cross-section for each volume is 13 μm² per μm³ and ε is −1.9 + 15i. By 5 eV that cross-section has risen further, to 85. The sphere's plasmon needs ε₁ near −3.5 and a small ε₂."]}, "run_times": {"this_property": ["r²SCAN single point with independent-particle optics (17 atoms, 6×6×6 k-mesh, 271 bands, k·p interpolation between the k-points): 3.6 min on 4 vCPUs (Intel Xeon)."]}}